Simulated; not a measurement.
{"formula": "MnCr2MoO8", "space_group": "Cmmm", "property": "magnetic ordering temperature, exchange couplings and magnons", "method": {"name": "r²SCAN linear response, with a classical Monte Carlo", "program": "The DFT code and UppASD 6.0.2"}, "notes": ["These values belong to the calculated collinear order, which may well not be the real one, and another order would have others.", "The spins are turned slightly, with all the electrons free to relax, and the energy is mapped on E = −Σ J e·e over pairs of unit vectors, so a positive J favours parallel spins.", "The response leaves out the U with which the crystal was relaxed.", "The model leaves out anisotropy, which can hold a collinear order against a small gain.", "The Curie–Weiss temperature is much rougher than an ordering temperature, and can have the wrong sign where couplings compete.", "A coupling's neighbours are the number of such pairs that an atom of its first site has, on average.", "The remaining notes are on the crystal's structure and ground state.", "r²SCAN+U can choose the wrong magnetic order, or give one to a crystal that really has none."], "caution": "Some of these results are doubtful; see the notes after them.", "values": {"curie_temperature_K": null, "mean_field_temperature_K": null, "curie_weiss_temperature_K": 155, "model_keeps_the_order": false, "magnon_bandwidth_meV": null, "mean_spins_with_what_they_induce_μB": {"Mn": 3.45, "Cr": 2.78}, "chief_couplings": [{"pair": "Cr–Cr", "distance_Å": 2.89, "neighbours": 1, "J_meV": 25.3}, {"pair": "Cr–Cr", "distance_Å": 3.06, "neighbours": 1, "J_meV": 21.7}, {"pair": "Cr–Cr", "distance_Å": 4.49, "neighbours": 4, "J_meV": 5.7}, {"pair": "Cr–Cr", "distance_Å": 5.34, "neighbours": 4, "J_meV": 2.5}, {"pair": "Mn–Cr", "distance_Å": 3.48, "neighbours": 4, "J_meV": -5.9}, {"pair": "Mn–Cr", "distance_Å": 3.5, "neighbours": 4, "J_meV": 1.6}, {"pair": "Mn–Mn", "distance_Å": 5.95, "neighbours": 2, "J_meV": 3.9}]}, "structure": {"cell": {"a": 6.33, "b": 6.382, "c": 5.951}, "sites": [["Mn", "2a", 0, 0, 0], ["Cr", "4l", 0, 0.5, 0.2427], ["Mo", "2d", 0, 0, 0.5], ["O", "4g", 0.303, 0, 0], ["O", "4h", 0.3038, 0, 0.5], ["O", "8n", 0, 0.1947, 0.2452]], "relaxed_in": "r²SCAN+U (U = 1.7 eV on Mn, 1 eV on Cr and 2.7 eV on Mo)", "starting_structure": "a calculated one from the Alexandria database"}, "ground_state": {"method": "r²SCAN+U", "program": "dft", "energy_above_hull_meV_per_atom": 38, "magnetic_order": "ferromagnetic"}, "notes_on_the_results": {"notes": ["An oxide or a halide without a gap is often a false metal, whose couplings can be far from the real crystal's.", "In this calculation it is a metal. The moment on Mo (0.74 μB) counts as induced, and not as a spin. Induced moments are by Hirshfeld's partitioning.", "All of one atom's couplings add up to: Mn −9.84, Cr +78.0 meV. The model fades them out between 12 and 24 Å, and each sum is of the faded ones, though the chief couplings are given whole.", "Cooled in UppASD, the model ends in another collinear order, 10 meV per spin below this order. That gain is 29.3% of the cooled state's energy. In that state the Mn–Cr pairs at 3.48 Å that are parallel in this order have a mean cosine of −1.00, and the Mn–Cr pairs at 5.51 Å that are parallel in this order have a mean cosine of −1.00.", "In a classical Monte Carlo (UppASD) the cooled state orders at 235 K, against 337 K in mean field. Since that state isn't the collinear order that was calculated, neither of its temperatures is given as a value. Couplings from small turns may not hold so far from the calculated order, so they suggest only that turning some spins would lower it.", "The response is on a k-mesh of 864 points, with a smearing of 0.1 eV.", "A metal's distant couplings converge slowly. In our test on 142 metals of up to 16 atoms, by the force theorem, a k-mesh 1.5 times as fine, with the couplings faded out by 36 Å, changed the mean-field temperature by a median 1%. It changed those stiffnesses and magnon speeds that we would give as values by a median 3%, and one in ten by over 14%, and it reversed the order's stability against small turns in 9 of the metals.", "The remaining notes are on the crystal's structure and ground state.", "The crystal comes out as a metal with its U, which suits insulators: a U favours moments, and an order of charges or orbitals that would open a gap can be missed."]}, "run_times": {"this_property": ["r²SCAN single point (12 atoms, 108 k-points, spin-polarised, light settings): 22 s on 4 vCPUs (AMD EPYC).", "r²SCAN single point with exchange couplings (12 atoms, 864 k-points, spin-polarised): 11 min on 8 vCPUs (Intel Xeon).", "UppASD, classical Heisenberg Monte Carlo temperature scan with the model's ground state (3 spins and 2,168 couplings per cell, supercells of some thousands of spins): 8.2 min on 2 vCPUs (AMD EPYC).", "Together these used 1.7 vCPU-hours."]}}